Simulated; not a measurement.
{"formula": "ZrMoFe", "space_group": "Amm2", "property": "Bader charges", "method": {"name": "r²SCAN, with Bader's analysis of the density", "program": "our DFT code", "known_error": "In our tests on over 100 crystals, our DFT code's and VASP's mean charges of an element differed by 0.01 e in the median, and by about 0.3 e at most, in perchlorates, where our DFT code's match a calculation with all the electrons."}, "notes": ["Sites are numbered by element in the order of the structure's list, and are given only where an element's atoms differ by 0.05 e or more.", "A Bader charge is not an oxidation state: in a salt it's usually smaller, and in an alloy it also counts how the atoms share the space.", "Our own script averages the atoms' charges, and gives any maximum of the density on a bond between two like atoms of a non-metal or metalloid to those atoms.", "Electrons between the atoms, as in an electride, count as an atom's unless the density has a maximum there.", "The remaining notes are on the crystal's structure and ground state.", "r²SCAN puts the magnetic metals Cr, Fe and Co too low in energy beside many of their compounds, so one that has been made can seem unstable, most of all where that element is among its competing phases.", "r²SCAN can give a metal moments that are too large, or that the real one lacks, and can choose the wrong order."], "values": {"mean_charges_e": {"Zr": 1.33, "Mo": -0.71, "Fe": -0.61}, "charges_of_unlike_sites_e": {"Mo1": -0.71, "Mo2": -0.77, "Mo3": -0.69}, "mean_basin_volumes_Å3": {"Zr": 14.9, "Mo": 19.4, "Fe": 15.6}}, "structure": {"cell": {"a": 8.527, "b": 5.201, "c": 8.988}, "sites": [["Zr", "4c", 0.197, 0, 0], ["Zr", "4c", 0.3187, 0, 0.3314], ["Mo", "2a", 0, 0, 0.4967], ["Mo", "2b", 0.5, 0, 0.829], ["Mo", "4d", 0, 0.249, 0.2481], ["Fe", "4c", 0.2601, 0, 0.6629], ["Fe", "4e", 0.5, 0.2475, 0.0753]], "relaxed_in": "r²SCAN", "starting_structure": "a calculated one from the Alexandria database"}, "ground_state": {"method": "r²SCAN", "program": "our DFT code", "energy_above_hull_meV_per_atom": 65, "magnetic_order": "antiferromagnetic"}, "run_times": {"this_property": ["Our DFT code, r²SCAN single point with Bader charges (24 atoms, 240 k-points, spin-polarised): 2.5 min on 16 vCPUs (Intel Xeon)."]}}